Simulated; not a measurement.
{"series": "Wet etching by peracetic acid, as an oxidant, with 3 further water molecules: Si–CH₂SiH₃, with OH or F on the centre", "what_changes": "the number of F groups on the centre", "about": "These values are gathered from the members' own records, and the series may have further members that aren't given here. A pair of members is compared in the methods that have both. The methods disagree on it if two put it in opposite orders, each by more than any stated margin, and it's otherwise too close to tell if one is within that margin. Signs are counted likewise. A percentage is null where the mean size is within the margin. Agreement between methods doesn't show that they're right.", "quantities": [{"quantity": "the free-energy barrier at 25 °C, in kJ/mol, as the largest rise from the separate reactants, their complex or an intermediate", "methods_and_checks": ["Each cluster is a free molecule, whose name gives the bond that breaks after a dash, or as atoms 1 and 2 of its SMILES, and one step's rate isn't a film's etch rate. The functionals' values are def2-TZVPD single points by PySCF 2.15.1, in SMD water unless another continuum is named, on B3LYP-D4's structures, which a learned potential proposed, and with B3LYP-D4's vibrations. Any CCSD(T) is Psi4 1.11's DLPNO, with MP2's correction to the basis limit and ωB97M-V's solvation. The separate reactants are the cluster alone, and the etchant with its waters, each at 1 mol/L but for water, which is pure. Every method's barrier is along the path whose top is the lowest found by ωB97M-V, though it may start from a minimum beside that path, and every method's highest free energy is on that same path, which needn't be the lowest by the other methods. These calculations missed their check against measurements. ωB97M-V's barriers are 13 kJ/mol (17%) off on average for molecules in water, and order 49 of 53 clearly different pairs rightly, but its differences are about as far off as the measured ones are large. Against films' etch rates it's 27 kJ/mol (30%) off for Si, Ge and their compounds, and 44 (54%) too low for metals' oxides. It orders only 24 of 35 clear pairs of films rightly, and wrongly makes nitride faster than silica in dilute HF, and Ge slower than Si in H₂O₂.", "In our oxidations by peroxides, ωB97M-V is on average 14 kJ/mol (about 12% of the barrier) above CCSD(T) at 100 highest saddles whose O–O is over 1.7 Å, by up to 49, but on average level with it at 292 shorter ones. So a barrier with a long O–O is probably too high, and its choice between two mechanisms with unlike O–O lengths is unreliable.", "The products' complex is the lowest oxidised form that was found, which may lie further steps beyond the last saddle."], "members": [{"member": "Si(OH)₃–CH₂SiH₃", "note": "Oxidation in several steps.", "ωB97M-V": 155.6, "PBE0-D3(BJ)": 134.0, "r²SCAN-D4": 89.6, "LC-ωPBE-D3(BJ)": 181.0, "ωB97M-V in C-PCM": 165.5}, {"member": "Si(OH)₂F–CH₂SiH₃", "note": "Oxidation in several steps.", "ωB97M-V": 151.2, "PBE0-D3(BJ)": 130.0, "r²SCAN-D4": 88.4, "LC-ωPBE-D3(BJ)": 175.4, "ωB97M-V in C-PCM": 157.6}, {"member": "Si(OH)F₂–CH₂SiH₃", "note": "Oxidation in several steps.", "ωB97M-V": 123.6, "PBE0-D3(BJ)": 113.3, "r²SCAN-D4": 73.9, "LC-ωPBE-D3(BJ)": 147.0, "ωB97M-V in C-PCM": 130.8}, {"member": "SiF₃–CH₂SiH₃", "note": "Oxidation in several steps.", "ωB97M-V": 127.6, "PBE0-D3(BJ)": 113.7, "LC-ωPBE-D3(BJ)": 147.3, "ωB97M-V in C-PCM": 147.2}]}, {"quantity": "the path's highest free energy above the separate reactants at 25 °C, in kJ/mol", "methods_and_checks": ["Each cluster is a free molecule, whose name gives the bond that breaks after a dash, or as atoms 1 and 2 of its SMILES, and one step's rate isn't a film's etch rate. The functionals' values are def2-TZVPD single points by PySCF 2.15.1, in SMD water unless another continuum is named, on B3LYP-D4's structures, which a learned potential proposed, and with B3LYP-D4's vibrations. Any CCSD(T) is Psi4 1.11's DLPNO, with MP2's correction to the basis limit and ωB97M-V's solvation. The separate reactants are the cluster alone, and the etchant with its waters, each at 1 mol/L but for water, which is pure. Every method's barrier is along the path whose top is the lowest found by ωB97M-V, though it may start from a minimum beside that path, and every method's highest free energy is on that same path, which needn't be the lowest by the other methods. These calculations missed their check against measurements. ωB97M-V's barriers are 13 kJ/mol (17%) off on average for molecules in water, and order 49 of 53 clearly different pairs rightly, but its differences are about as far off as the measured ones are large. Against films' etch rates it's 27 kJ/mol (30%) off for Si, Ge and their compounds, and 44 (54%) too low for metals' oxides. It orders only 24 of 35 clear pairs of films rightly, and wrongly makes nitride faster than silica in dilute HF, and Ge slower than Si in H₂O₂.", "In our oxidations by peroxides, ωB97M-V is on average 14 kJ/mol (about 12% of the barrier) above CCSD(T) at 100 highest saddles whose O–O is over 1.7 Å, by up to 49, but on average level with it at 292 shorter ones. So a barrier with a long O–O is probably too high, and its choice between two mechanisms with unlike O–O lengths is unreliable.", "The products' complex is the lowest oxidised form that was found, which may lie further steps beyond the last saddle."], "members": [{"member": "Si(OH)₃–CH₂SiH₃", "ωB97M-V": 155.6, "PBE0-D3(BJ)": 134.0, "r²SCAN-D4": 89.6, "LC-ωPBE-D3(BJ)": 181.0, "ωB97M-V in C-PCM": 165.5}, {"member": "Si(OH)₂F–CH₂SiH₃", "ωB97M-V": 151.2, "PBE0-D3(BJ)": 130.0, "r²SCAN-D4": 88.4, "LC-ωPBE-D3(BJ)": 175.4, "ωB97M-V in C-PCM": 157.6}, {"member": "Si(OH)F₂–CH₂SiH₃", "ωB97M-V": 123.6, "PBE0-D3(BJ)": 113.3, "r²SCAN-D4": 73.9, "LC-ωPBE-D3(BJ)": 147.0, "ωB97M-V in C-PCM": 130.8}, {"member": "SiF₃–CH₂SiH₃", "ωB97M-V": 127.6, "PBE0-D3(BJ)": 113.7, "LC-ωPBE-D3(BJ)": 147.3, "ωB97M-V in C-PCM": 147.2}]}, {"quantity": "the free energy of the whole reaction with the neutral reagent, between separate molecules with no explicit water at 25 °C, in kJ/mol", "methods_and_checks": ["Each cluster is a free molecule, whose name gives the bond that breaks after a dash, or as atoms 1 and 2 of its SMILES, and one step's rate isn't a film's etch rate. The functionals' values are def2-TZVPD single points by PySCF 2.15.1, in SMD water unless another continuum is named, on B3LYP-D4's structures, which a learned potential proposed, and with B3LYP-D4's vibrations. Any CCSD(T) is Psi4 1.11's DLPNO, with MP2's correction to the basis limit and ωB97M-V's solvation. The separate reactants are the cluster alone, and the etchant with its waters, each at 1 mol/L but for water, which is pure.", "Against eight measured equilibria, ωB97M-V's net reactions are 28 kJ/mol (109%) too favourable for the four in which HF replaces a borate's OH, and 6 (47%) off on average for the rest."], "members": [{"member": "Si(OH)₃–CH₂SiH₃", "ωB97M-V": -310.3, "PBE0-D3(BJ)": -300.4, "r²SCAN-D4": -297.3, "LC-ωPBE-D3(BJ)": -308.1, "CCSD(T)": -315.7, "ωB97M-V in C-PCM": -310.1}, {"member": "Si(OH)₂F–CH₂SiH₃", "ωB97M-V": -302.4, "PBE0-D3(BJ)": -293.4, "r²SCAN-D4": -290.5, "LC-ωPBE-D3(BJ)": -300.5, "CCSD(T)": -309.1, "ωB97M-V in C-PCM": -302.1}, {"member": "Si(OH)F₂–CH₂SiH₃", "ωB97M-V": -299.4, "PBE0-D3(BJ)": -289.9, "r²SCAN-D4": -286.9, "LC-ωPBE-D3(BJ)": -297.1, "CCSD(T)": -306.7, "ωB97M-V in C-PCM": -299.8}, {"member": "SiF₃–CH₂SiH₃", "ωB97M-V": -293.7, "PBE0-D3(BJ)": -283.9, "r²SCAN-D4": -280.8, "LC-ωPBE-D3(BJ)": -291.4, "CCSD(T)": -301.3, "ωB97M-V in C-PCM": -294.5}], "agreement": {"margin": 4.0, "all methods": {"on_each_member's_sign": {"agree": 4, "disagree": 0}, "on_each_pair's_order": {"agree": 5, "disagree": 0, "too_close_to_tell": 1}}, "PBE0-D3(BJ) against ωB97M-V": {"on_each_member's_sign": {"agree": 4, "disagree": 0}, "on_each_pair's_order": {"agree": 5, "disagree": 0, "too_close_to_tell": 1}, "mean_difference": 9.55, "mean_absolute_difference_as_percent_of_the_mean_size": 3.2, "mean_absolute_difference_in_changes_between_members_as_percent_of_their_mean_size": 5.7}, "r²SCAN-D4 against ωB97M-V": {"on_each_member's_sign": {"agree": 4, "disagree": 0}, "on_each_pair's_order": {"agree": 5, "disagree": 0, "too_close_to_tell": 1}, "mean_difference": 12.6, "mean_absolute_difference_as_percent_of_the_mean_size": 4.2, "mean_absolute_difference_in_changes_between_members_as_percent_of_their_mean_size": 7.0}, "LC-ωPBE-D3(BJ) against ωB97M-V": {"on_each_member's_sign": {"agree": 4, "disagree": 0}, "on_each_pair's_order": {"agree": 5, "disagree": 0, "too_close_to_tell": 1}, "mean_difference": 2.17, "mean_absolute_difference_as_percent_of_the_mean_size": 0.7, "mean_absolute_difference_in_changes_between_members_as_percent_of_their_mean_size": 2.5}, "CCSD(T) against ωB97M-V": {"on_each_member's_sign": {"agree": 4, "disagree": 0}, "on_each_pair's_order": {"agree": 5, "disagree": 0, "too_close_to_tell": 1}, "mean_difference": -6.75, "mean_absolute_difference_as_percent_of_the_mean_size": 2.2, "mean_absolute_difference_in_changes_between_members_as_percent_of_their_mean_size": 13.6}, "ωB97M-V in C-PCM against ωB97M-V": {"on_each_member's_sign": {"agree": 4, "disagree": 0}, "on_each_pair's_order": {"agree": 5, "disagree": 0, "too_close_to_tell": 1}, "mean_difference": -0.175, "mean_absolute_difference_as_percent_of_the_mean_size": 0.1, "mean_absolute_difference_in_changes_between_members_as_percent_of_their_mean_size": 7.4}}}]}